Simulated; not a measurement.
{"material": "amorphous SiO₂/largely crystalline HfO₂ with an oxide layer of Ac", "family": "dipole layers between amorphous silica and largely crystalline hafnia", "design": {"dopant": "Ac", "codopant": null, "share": 50}, "added_cations_1e14_per_cm2": {"Ac": 7.26}, "method": "Learned potentials made this structure. NEP89 quenched the two films, and PET-MAD relaxed them, and then, with every mass set to 25 u, melted the middle of the stack at 5000 K, held it at 3200 K for 4.5 ps, cooled it to 1400 K in 9 ps and then to 100 K, and relaxed it. r²SCAN at 500 eV (PAW, Γ point, dipole correction) then relaxed it for up to 12 steps, towards 0.12 eV/Å. Atoms tagged 0 stayed where the potentials put them, and those tagged 2 moved as one body. The undoped stacks' and crystalline oxides' values were calculated beforehand in the DFT code, with the same PAW files. A threshold shift is the vacuum step of a blank, which is the same stack with a layer of HfO₂, less this stack's.", "check_against_measurements": "This method missed its check: for six elements, differences between mean shifts were 0.32 V off, where 0.25 was allowed and predicting no change gives 0.44. That supports a large change's direction, and not its size. The other quantities are unchecked. No measured shift was compared for Ac.", "limits": "There is no silicon channel, gate metal or fixed charge, and the layer was put at the interface by hand. The potentials have no explicit long-range electrostatics. PET-MAD's energies favour large dipoles more than r²SCAN's do, so it probably exaggerates differences between layers. The slab's free faces can set its gap. The melt's height is fixed by an assumed volume for each oxide, which the added thickness mostly repeats.", "note": "This is one small glass. Its step scatters from glass to glass by 0.6 to 1.2 V, depending on the layer, so only the mean of many is a prediction. A state's shares are as the DFT code divides it among the atoms, and another division would give other shares.", "zero_of_the_shifts": "The blank only adds HfO₂ to HfO₂, which should shift nothing, yet its vacuum step lies 0.26 ± 0.05 V from that of the stack with no layer, for an unknown cause. So the zero of these shifts is unsure by about that much, and those from the blank were mostly more negative than the measured ones.", "threshold_shift_of_all_cells_V": {"mean": -0.705, "standard_error": 0.076, "cells": 128, "mean_from_the_stack_with_no_layer": -0.44}, "r2SCAN": {"vacuum_step_hafnia_less_silica_eV": -0.309, "slab_gap_eV": 3.869, "highest_filled_state_shares": {"O": 0.95, "Si": 0.0, "Hf": 0.05, "Ac": 0.0}, "lowest_empty_state_shares": {"O": 0.64, "Si": 0.12, "Hf": 0.09, "Ac": 0.15}, "threshold_shift_V": -1.532, "largest_force_left_eV_per_angstrom": 0.067, "dopants": {"Ac": {"effective_coordination_number": 6.45, "oxygen_bond_angstrom": 2.583, "share_of_its_oxygens_on_Si": 0.48, "share_of_its_oxygens_on_Hf": 0.62}}, "Si_O_Si_bridges": 40, "oxygens_on_one_Si": 16, "O_O_bonds": 0}, "structure_from_the_learned_potentials": {"cell_angstrom": [10.5, 10.5, 30.0], "elements": "O Si O Si O O Si Si O Si O Si O O O O Si O O O O Si Si O O O Si O O O O O Si O O O O Si O O O O Si O O Si Si Si O O O Si O O Si O O O O O O Si Si O O O O O Si Si Si Si O Hf O O Hf O O O Hf Hf O O O Hf O Hf O Hf O O Hf O O O O Hf O O O O O Hf Hf O O Hf Hf O O Hf Hf O Hf O O Hf O O O O O O O O Hf O Hf O Hf O O O O O O Hf O O O Hf Hf Hf Ac O O O O O Ac O Ac Ac Ac O O O Ac O O O Ac Ac", "tags": "00111000011111000101011110011001010101110110101111110011011000000000001111222222211212111121222212111111212122222222212111122221112212121111211111111111111111111111", "positions_angstrom": [[10.264, 2.8, 5.414], [2.263, 7.018, 6.959], [3.154, 4.852, 12.759], [1.251, 1.721, 12.04], [4.082, 7.466, 10.645], [3.798, 2.827, 8.204], [10.419, 5.594, 7.454], [8.931, 3.667, 5.923], [3.517, 6.931, 5.956], [5.166, 8.246, 11.532], [5.864, 1.826, 9.941], [4.245, 2.384, 9.67], [7.362, 4.793, 12.108], [3.594, 3.008, 14.866], [2.628, 7.058, 8.539], [5.298, 7.05, 7.78], [6.586, 6.3, 8.372], [5.721, 9.648, 10.826], [7.691, 7.498, 8.437], [8.786, 6.63, 10.62], [1.378, 5.684, 6.776], [9.684, 1.106, 14.332], [3.945, 3.475, 16.444], [9.047, 2.506, 9.889], [0.904, 0.415, 11.051], [4.754, 1.205, 6.262], [3.985, 2.627, 6.599], [4.531, 5.052, 16.137], [3.777, 0.796, 9.864], [5.816, 10.239, 8.233], [1.142, 0.468, 6.044], [4.639, 8.552, 12.996], [9.658, 3.0, 8.484], [2.694, 1.465, 12.869], [2.437, 2.69, 6.051], [1.443, 3.17, 11.319], [10.167, 6.987, 8.231], [7.35, 6.057, 11.119], [3.862, 3.596, 10.621], [4.748, 0.582, 14.253], [7.506, 3.908, 5.137], [1.651, 8.425, 10.61], [5.328, 0.232, 9.699], [3.308, 9.922, 7.354], [7.068, 6.721, 14.524], [5.055, 7.336, 6.192], [0.7, 9.629, 9.997], [9.095, 7.566, 9.3], [6.451, 5.625, 9.832], [6.6, 7.372, 16.93], [9.667, 8.985, 9.906], [2.588, 4.358, 11.368], [1.452, 8.335, 6.451], [1.031, 9.946, 8.451], [2.57, 7.156, 10.119], [5.318, 2.744, 12.92], [5.306, 8.948, 5.969], [2.061, 5.688, 10.588], [6.474, 7.284, 11.786], [5.923, 6.235, 5.327], [10.247, 4.506, 8.636], [1.723, 9.815, 7.029], [6.281, 4.722, 5.898], [6.855, 5.044, 7.387], [4.933, 3.802, 5.97], [8.547, 2.899, 7.306], [9.44, 5.187, 6.233], [0.447, 2.175, 7.899], [0.943, 2.064, 6.33], [4.836, 10.209, 6.927], [4.125, 1.962, 13.712], [7.644, 6.526, 16.005], [0.539, 5.326, 16.811], [4.714, 0.158, 17.133], [0.646, 6.347, 24.8], [0.641, 8.789, 24.861], [9.396, 2.401, 24.439], [2.392, 6.396, 22.841], [4.142, 6.346, 24.798], [2.393, 1.149, 22.857], [2.392, 7.642, 24.43], [0.843, 7.296, 16.501], [9.359, 3.7, 18.762], [9.393, 9.121, 23.048], [6.09, 7.68, 20.439], [5.895, 2.401, 24.439], [5.85, 0.81, 18.965], [5.785, 1.892, 20.621], [0.249, 6.71, 19.089], [1.026, 8.848, 19.468], [5.89, 6.4, 22.84], [0.506, 2.248, 20.559], [0.645, 4.983, 23.323], [2.393, 3.867, 23.042], [7.644, 8.789, 24.863], [0.644, 3.545, 24.858], [0.737, 10.212, 21.197], [9.393, 7.645, 24.432], [4.778, 6.095, 18.782], [4.088, 10.348, 21.184], [8.151, 6.466, 19.161], [9.11, 7.181, 16.416], [3.829, 2.438, 20.525], [9.417, 6.676, 20.715], [4.143, 10.235, 23.339], [8.018, 2.157, 20.769], [9.396, 6.397, 22.844], [9.404, 5.443, 17.827], [7.645, 10.237, 23.342], [5.895, 3.871, 23.044], [7.645, 1.103, 24.816], [2.394, 2.398, 24.439], [0.643, 10.235, 23.34], [9.397, 3.867, 23.04], [7.647, 4.983, 23.321], [0.647, 1.102, 24.816], [4.142, 8.787, 24.86], [9.449, 3.51, 20.766], [4.145, 1.101, 24.815], [6.653, 10.488, 16.549], [4.731, 8.952, 18.367], [9.133, 0.557, 18.711], [6.171, 3.619, 19.648], [5.895, 9.125, 23.052], [7.647, 3.546, 24.854], [5.894, 1.153, 22.857], [5.893, 7.643, 24.43], [2.737, 3.441, 17.493], [9.285, 0.419, 20.706], [0.574, 9.082, 17.534], [4.143, 4.983, 23.322], [2.392, 9.122, 23.048], [2.572, 7.782, 20.181], [9.394, 1.148, 22.858], [2.147, 0.107, 19.103], [7.642, 6.348, 24.794], [1.555, 7.589, 14.781], [2.326, 1.213, 20.772], [0.274, 5.104, 21.111], [7.562, 10.162, 21.188], [4.143, 3.544, 24.855], [5.972, 5.564, 20.369], [4.507, 7.052, 17.046], [4.364, 8.598, 20.281], [7.714, 2.399, 11.752], [0.316, 0.072, 14.854], [9.318, 1.998, 15.647], [9.577, 8.67, 20.228], [2.591, 7.043, 17.485], [7.826, 4.979, 16.552], [2.613, 9.542, 14.266], [5.098, 2.36, 16.831], [0.841, 1.155, 17.16], [2.504, 5.188, 19.437], [6.56, 9.372, 14.454], [7.955, 5.09, 21.214], [4.237, 5.171, 21.183], [2.904, 0.404, 16.342], [7.486, 8.926, 18.692], [8.298, 0.627, 13.586], [10.451, 1.91, 13.031], [4.532, 8.778, 15.829], [5.239, 5.102, 13.666], [7.482, 2.342, 17.522]]}, "structure_after_r2SCAN": {"cell_angstrom": [10.5, 10.5, 30.0], "elements": "O Si O Si O O Si Si O Si O Si O O O O Si O O O O Si Si O O O Si O O O O O Si O O O O Si O O O O Si O O Si Si Si O O O Si O O Si O O O O O O Si Si O O O O O Si Si Si Si O Hf O O Hf O O O Hf Hf O O O Hf O Hf O Hf O O Hf O O O O Hf O O O O O Hf Hf O O Hf Hf O O Hf Hf O Hf O O Hf O O O O O O O O Hf O Hf O Hf O O O O O O Hf O O O Hf Hf Hf Ac O O O O O Ac O Ac Ac Ac O O O Ac O O O Ac Ac", "tags": "00111000011111000101011110011001010101110110101111110011011000000000001111222222211212111121222212111111212122222222212111122221112212121111211111111111111111111111", "positions_angstrom": [[10.264, 2.8, 5.414], [2.263, 7.018, 6.959], [3.0, 4.799, 12.758], [1.194, 1.627, 12.052], [4.065, 7.318, 10.622], [3.798, 2.827, 8.204], [10.419, 5.594, 7.454], [8.931, 3.667, 5.923], [3.517, 6.931, 5.956], [5.13, 8.131, 11.506], [5.809, 1.776, 9.952], [4.206, 2.35, 9.68], [7.31, 4.718, 12.081], [3.555, 2.824, 14.81], [2.628, 7.058, 8.539], [5.298, 7.05, 7.78], [6.586, 6.3, 8.372], [5.605, 9.561, 10.791], [7.691, 7.498, 8.437], [8.779, 6.551, 10.596], [1.378, 5.684, 6.776], [9.601, 0.885, 14.272], [3.846, 3.205, 16.421], [9.062, 2.467, 9.863], [0.867, 0.341, 11.033], [4.754, 1.205, 6.262], [3.985, 2.627, 6.599], [4.433, 4.786, 16.168], [3.715, 0.76, 9.813], [5.816, 10.239, 8.233], [1.142, 0.468, 6.044], [4.574, 8.371, 12.964], [9.658, 3.0, 8.484], [2.632, 1.316, 12.842], [2.437, 2.69, 6.051], [1.366, 3.074, 11.325], [10.167, 6.987, 8.231], [7.334, 5.995, 11.123], [3.779, 3.542, 10.628], [4.668, 0.361, 14.235], [7.506, 3.908, 5.137], [1.631, 8.356, 10.582], [5.265, 0.19, 9.701], [3.308, 9.922, 7.354], [6.948, 6.484, 14.502], [5.055, 7.336, 6.192], [0.689, 9.578, 9.99], [9.086, 7.53, 9.316], [6.431, 5.614, 9.813], [6.418, 7.03, 16.923], [9.655, 8.948, 9.904], [2.481, 4.285, 11.366], [1.452, 8.335, 6.451], [1.031, 9.946, 8.451], [2.539, 7.07, 10.12], [5.265, 2.528, 12.877], [5.306, 8.948, 5.969], [1.986, 5.609, 10.538], [6.51, 7.282, 11.739], [5.923, 6.235, 5.327], [10.247, 4.506, 8.636], [1.723, 9.815, 7.029], [6.281, 4.722, 5.898], [6.855, 5.044, 7.387], [4.933, 3.802, 5.97], [8.547, 2.899, 7.306], [9.44, 5.187, 6.233], [0.447, 2.175, 7.899], [0.943, 2.064, 6.33], [4.836, 10.209, 6.927], [4.084, 1.745, 13.685], [7.482, 6.223, 15.991], [0.334, 4.995, 16.632], [4.579, -0.163, 17.104], [0.522, 5.893, 24.765], [0.517, 8.334, 24.827], [9.272, 1.947, 24.404], [2.268, 5.942, 22.807], [4.018, 5.892, 24.764], [2.269, 0.694, 22.823], [2.268, 7.188, 24.396], [0.694, 6.953, 16.359], [9.281, 3.353, 18.703], [9.269, 8.667, 23.014], [5.965, 7.324, 20.457], [5.771, 1.946, 24.404], [5.72, 0.471, 18.948], [5.668, 1.529, 20.596], [0.087, 6.27, 19.043], [0.863, 8.436, 19.379], [5.766, 5.946, 22.806], [0.361, 1.793, 20.552], [0.521, 4.529, 23.288], [2.269, 3.412, 23.007], [7.52, 8.335, 24.829], [0.52, 3.091, 24.823], [0.621, 9.765, 21.169], [9.269, 7.19, 24.397], [4.589, 5.862, 18.825], [3.908, 9.854, 21.153], [7.989, 6.064, 19.146], [8.929, 6.903, 16.422], [3.699, 1.995, 20.538], [9.27, 6.27, 20.676], [4.019, 9.781, 23.305], [7.897, 1.771, 20.711], [9.272, 5.942, 22.81], [9.275, 5.1, 17.751], [7.521, 9.782, 23.307], [5.771, 3.417, 23.01], [7.521, 0.649, 24.782], [2.27, 1.944, 24.405], [0.519, 9.781, 23.305], [9.273, 3.412, 23.005], [7.523, 4.529, 23.286], [0.523, 0.647, 24.781], [4.018, 8.333, 24.825], [9.34, 3.105, 20.691], [4.021, 0.647, 24.78], [6.539, 10.175, 16.554], [4.566, 8.626, 18.356], [9.037, 0.154, 18.696], [6.032, 3.253, 19.622], [5.771, 8.671, 23.017], [7.523, 3.092, 24.819], [5.77, 0.698, 22.823], [5.769, 7.189, 24.396], [2.618, 3.157, 17.448], [9.186, 0.025, 20.678], [0.425, 8.692, 17.455], [4.019, 4.528, 23.288], [2.268, 8.667, 23.014], [2.375, 7.365, 20.123], [9.27, 0.693, 22.824], [1.992, -0.309, 19.055], [7.518, 5.894, 24.76], [1.417, 7.329, 14.67], [2.205, 0.755, 20.737], [0.15, 4.686, 21.084], [7.456, 9.775, 21.166], [4.019, 3.09, 24.821], [5.845, 5.202, 20.343], [4.332, 6.785, 17.047], [4.196, 8.127, 20.223], [7.74, 2.301, 11.77], [0.237, -0.162, 14.736], [9.204, 1.712, 15.618], [9.436, 8.253, 20.19], [2.4, 6.67, 17.408], [7.668, 4.663, 16.49], [2.536, 9.314, 14.228], [4.974, 2.067, 16.803], [0.683, 0.814, 17.136], [2.337, 4.832, 19.403], [6.511, 9.113, 14.432], [7.823, 4.673, 21.19], [4.13, 4.76, 21.164], [2.791, 0.155, 16.311], [7.335, 8.581, 18.677], [8.234, 0.42, 13.487], [10.371, 1.785, 13.017], [4.393, 8.502, 15.817], [5.102, 4.884, 13.692], [7.342, 1.994, 17.522]]}, "run_times": ["melt and quench of 2 cells with the learned potential PET-MAD, 64 runs (164 atoms): 2,915 to 5,634 s each on 4 vCPUs (AMD EPYC, Intel Xeon).", "r²SCAN relaxation, 128 runs (164 atoms): 361 to 2,056 s each on 16 vCPUs (AMD EPYC, Intel Xeon).", "HSE06 single point, 4 runs (164 atoms): 862 to 1,192 s each on 16 vCPUs (AMD EPYC)."]}